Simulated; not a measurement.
{"formula": "GaNbO4", "space_group": "P2/c", "property": "infrared spectrum", "method": {"name": "r²SCAN, from the harmonic vibrations at Γ and the Born charges", "program": "dft", "known_error": "In our tests of r²SCAN on 200 measured infrared and Raman lines of 41 crystals, half of the frequencies were within 1.6% and nine in ten within 7%, soft ones worst, but no intensity was compared with a measurement."}, "notes": ["By symmetry, the optical modes are 8Ag + 10Bg, seen in Raman spectra alone; and 7Au + 8Bu, seen in infrared spectra alone.", "Only a few kinds of bond are examined in naming a mode's motion, so it may also stretch others.", "The lines are at their harmonic, transverse frequencies. Stability away from Γ wasn't calculated. Intensities are areas, averaged over directions and for a mole of the formula as it's written. A relative one has the largest as 100, and is null where symmetry forbids the line. Brackets give the direction of the field that is absorbed. Only the main shares of the kinetic energy are given.", "The remaining notes are on the crystal's structure and ground state.", "In a wide-gap oxide of Ti, V, Nb, Ta, Mo or W, the gap in r²SCAN is typically 0 to 15% below the measured edge of absorption, by our tests."], "structure": {"cell": {"a": 4.612, "b": 5.575, "c": 4.95, "beta": 90.89}, "sites": [["Ga", "2e", 0, 0.1657, 0.25], ["Nb", "2f", 0.5, 0.6849, 0.25], ["O", "4g", 0.2287, 0.1135, 0.9224], ["O", "4g", 0.2717, 0.3862, 0.4205]], "relaxed_in": "r²SCAN", "starting_structure": "a calculated one from the Alexandria database"}, "values": {"infrared_active_lines": 15, "strongest_line_cm-1": 586, "its_intensity_km_per_mol": 1567, "total_intensity_km_per_mol": 7812, "highest_polar_longitudinal_frequency_cm-1": 834, "lines": [{"frequency_cm-1": 138, "symmetry": "Bg", "relative_intensity": null, "raman_active": true, "kinetic_energy": "Nb 66%, Ga 29%"}, {"frequency_cm-1": 146, "symmetry": "Ag", "relative_intensity": null, "raman_active": true, "kinetic_energy": "Ga 53%, Nb 39%"}, {"frequency_cm-1": 180, "symmetry": "Bg", "relative_intensity": null, "raman_active": true, "kinetic_energy": "Ga 68%, Nb 29%"}, {"frequency_cm-1": 212, "symmetry": "Bu (⊥ b)", "relative_intensity": 46, "raman_active": false, "kinetic_energy": "O 57%, Nb 30%"}, {"frequency_cm-1": 216, "symmetry": "Bu (⊥ b)", "relative_intensity": 28, "raman_active": false, "kinetic_energy": "O 46%, Ga 37%, Nb 17%"}, {"frequency_cm-1": 224, "symmetry": "Bg", "relative_intensity": null, "raman_active": true, "kinetic_energy": "O 86%"}, {"frequency_cm-1": 227, "symmetry": "Bg", "relative_intensity": null, "raman_active": true, "kinetic_energy": "Ga 60%, Nb 33%"}, {"frequency_cm-1": 227, "symmetry": "Bu (⊥ b)", "relative_intensity": 13, "raman_active": false, "kinetic_energy": "O 80%"}, {"frequency_cm-1": 238, "symmetry": "Au (∥ b)", "relative_intensity": 6, "raman_active": false, "kinetic_energy": "Ga 62%, Nb 29%"}, {"frequency_cm-1": 250, "symmetry": "Bu (⊥ b)", "relative_intensity": 49, "raman_active": false, "kinetic_energy": "Ga 51%, O 41%"}, {"frequency_cm-1": 268, "symmetry": "Ag", "relative_intensity": null, "raman_active": true, "kinetic_energy": "Ga 43%, Nb 39%, O 18%"}, {"frequency_cm-1": 283, "symmetry": "Au (∥ b)", "relative_intensity": 74, "raman_active": false, "kinetic_energy": "O 77%, Nb 18%"}, {"frequency_cm-1": 318, "symmetry": "Ag", "relative_intensity": null, "raman_active": true, "kinetic_energy": "O 89%"}, {"frequency_cm-1": 343, "symmetry": "Bg", "relative_intensity": null, "raman_active": true, "kinetic_energy": "O 96%"}, {"frequency_cm-1": 357, "symmetry": "Au (∥ b)", "relative_intensity": 3, "raman_active": false, "kinetic_energy": "O 95%"}, {"frequency_cm-1": 358, "symmetry": "Bu (⊥ b)", "relative_intensity": 16, "raman_active": false, "kinetic_energy": "O 59%, Ga 29%", "motion": "stretches Ga–O"}, {"frequency_cm-1": 367, "symmetry": "Bg", "relative_intensity": null, "raman_active": true, "kinetic_energy": "Nb 45%, O 31%, Ga 24%"}, {"frequency_cm-1": 371, "symmetry": "Ag", "relative_intensity": null, "raman_active": true, "kinetic_energy": "O 99%", "motion": "stretches Ga–O"}, {"frequency_cm-1": 407, "symmetry": "Bg", "relative_intensity": null, "raman_active": true, "kinetic_energy": "O 91%", "motion": "stretches Ga–O"}, {"frequency_cm-1": 437, "symmetry": "Ag", "relative_intensity": null, "raman_active": true, "kinetic_energy": "O 97%"}, {"frequency_cm-1": 463, "symmetry": "Au (∥ b)", "relative_intensity": 32, "raman_active": false, "kinetic_energy": "O 97%"}, {"frequency_cm-1": 475, "symmetry": "Bg", "relative_intensity": null, "raman_active": true, "kinetic_energy": "O 93%", "motion": "stretches Nb–O"}, {"frequency_cm-1": 482, "symmetry": "Bu (⊥ b)", "relative_intensity": 72, "raman_active": false, "kinetic_energy": "O 87%", "motion": "stretches Nb–O"}, {"frequency_cm-1": 503, "symmetry": "Ag", "relative_intensity": null, "raman_active": true, "kinetic_energy": "O 98%", "motion": "stretches Nb–O"}, {"frequency_cm-1": 507, "symmetry": "Bu (⊥ b)", "relative_intensity": 28, "raman_active": false, "kinetic_energy": "O 96%", "motion": "stretches Ga–O and Nb–O"}, {"frequency_cm-1": 530, "symmetry": "Au (∥ b)", "relative_intensity": 25, "raman_active": false, "kinetic_energy": "O 95%", "motion": "stretches Nb–O and Ga–O"}, {"frequency_cm-1": 586, "symmetry": "Bu (⊥ b)", "relative_intensity": 100, "raman_active": false, "kinetic_energy": "O 77%, Nb 21%", "motion": "stretches Nb–O"}, {"frequency_cm-1": 607, "symmetry": "Au (∥ b)", "relative_intensity": 2, "raman_active": false, "kinetic_energy": "O 100%", "motion": "stretches Ga–O and Nb–O"}, {"frequency_cm-1": 622, "symmetry": "Bg", "relative_intensity": null, "raman_active": true, "kinetic_energy": "O 98%", "motion": "stretches Ga–O and Nb–O"}, {"frequency_cm-1": 653, "symmetry": "Ag", "relative_intensity": null, "raman_active": true, "kinetic_energy": "O 94%", "motion": "stretches Nb–O"}, {"frequency_cm-1": 717, "symmetry": "Bg", "relative_intensity": null, "raman_active": true, "kinetic_energy": "O 90%", "motion": "stretches Nb–O"}, {"frequency_cm-1": 756, "symmetry": "Au (∥ b)", "relative_intensity": 5, "raman_active": false, "kinetic_energy": "O 100%", "motion": "stretches Nb–O"}, {"frequency_cm-1": 826, "symmetry": "Ag", "relative_intensity": null, "raman_active": true, "kinetic_energy": "O 97%", "motion": "stretches Nb–O and Ga–O"}]}, "ground_state": {"method": "r²SCAN", "program": "dft", "energy_above_hull_meV_per_atom": 0, "magnetic_order": "none"}, "notes_on_the_results": {"notes": ["The Born charges, as means over directions and each element's atoms, are 4.00 for Ga, 6.25 for Nb and −2.56 for O. A line's dipole needn't follow from the mean Born charges, since their principal values run from −4.46 to −1.22 for O."]}, "run_times": {"this_property": ["r²SCAN DFPT Γ-point phonons, permittivity and Born charges with their ground state (12 atoms, 72 k-points, further k-points of its own for the field's response): 17 s on 16 vCPUs (AMD EPYC)."]}}